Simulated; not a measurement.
{"formula": "TiMnNiGa", "space_group": "F-43m", "property": "orbital make-up of the electronic states", "method": {"name": "r²SCAN, with Löwdin's projections of the states", "program": "our DFT code", "known_error": "In our tests on 61 crystals, our DFT code and VASP agreed within 0.05 eV on a centre and 1 point on a share nine times in ten, but another choice of orbitals often changes a share by 10 to 60% of itself, and typically moves a centre by 0.1 eV, or by 0.3 for an early metal's d and 0.7 for a metal's p."}, "notes": ["Our DFT code projects the states on free atoms' orbitals, made orthogonal by Löwdin's method, and our own script averages over energy, so counts and shares are approximate.", "A shell's centre is the mean energy of the middle 80% of its filled states, over all its element's atoms, and its marks are the means around their 10% and 90% points. Its count includes its share of the bonds, so a formally empty shell has one too.", "Energies are from the Fermi level, and states are counted down to −12 eV, or −17 for Ti 3d, Ga 4s and Ga 4p. A shell may have gaps between its marks, so its centre is a mean and needn't be a level. Weight in a distant band can pull a mark far out, and the centre too.", "Densities of states are of both spins, and are converged to about 5%, except beside narrow peaks and in dips. Those at the Fermi level are averaged over about 0.1 eV, so beside a steep edge they take in its tail.", "The rest of the states lies in shells that aren't named, such as most elements' outer s, or in no orbital, as between the atoms. Most metals' empty p shells aren't projected on, so their neighbours' counts and shares take in part of that weight.", "The remaining notes are on the crystal's structure and ground state.", "r²SCAN can give a metal moments that are too large, or that the real one lacks, and can choose the wrong order."], "caution": "The crystal's structure or ground state is in some doubt; see the notes after the results.", "values": {"filled_shells": {"Ti 3d": {"electrons_per_atom": 3.0, "centre_eV": -2.22, "lower_mark_eV": -4.9, "upper_mark_eV": -0.3}, "Mn 3d": {"electrons_per_atom": 5.8, "centre_eV": -2.51, "lower_mark_eV": -4.2, "upper_mark_eV": -0.5}, "Ni 3d": {"electrons_per_atom": 8.8, "centre_eV": -2.54, "lower_mark_eV": -3.7, "upper_mark_eV": -1.4}, "Ga 4s": {"electrons_per_atom": 1.2, "centre_eV": -7.72, "lower_mark_eV": -9.2, "upper_mark_eV": -3.8}, "Ga 4p": {"electrons_per_atom": 2.9, "centre_eV": -3.53, "lower_mark_eV": -5.8, "upper_mark_eV": -1.1}}, "states_at_the_fermi_level_per_eV_per_atom": 1.06, "mean_states_per_eV_per_atom_in_ranges_from_the_fermi_level": {"−1.5 to 0 eV": 0.65, "−0.3 to 0 eV": 0.83, "0 to 0.3 eV": 1.16, "0 to 1.5 eV": 0.82}, "shares_at_the_fermi_level_percent": {"Mn 3d": 38, "Ti 3d": 33, "Ni 3d": 16, "Ga 4p": 5, "Ga 4s": 1, "the rest": 8}, "states_at_the_fermi_level_per_eV_per_atom_of_its_element": {"Ti 3d": 1.39, "Mn 3d": 1.61, "Ni 3d": 0.67, "Ga 4s": 0.039, "Ga 4p": 0.21}}, "structure": {"cell": {"a": 5.968}, "sites": [["Ti", "4a", 0, 0, 0], ["Mn", "4c", 0.25, 0.25, 0.25], ["Ni", "4d", 0.75, 0.75, 0.75], ["Ga", "4b", 0.5, 0.5, 0.5]], "relaxed_in": "r²SCAN", "starting_structure": "a calculated one from the Open Quantum Materials Database"}, "ground_state": {"method": "r²SCAN", "program": "our DFT code", "energy_above_hull_meV_per_atom": 131, "magnetic_order": "antiferromagnetic"}, "notes_on_the_results": {"notes": ["Within 1.5 eV of the Fermi level the density of states, per eV and atom and averaged over about 0.1 eV, is highest (1.28) at +0.15 eV. It stays above half of that from −0.23 to +0.58 eV. Within 1.5 eV of the Fermi level it is lowest (0.37) at −0.30 eV.", "The remaining notes are on the crystal's structure and ground state.", "In its magnetic order, a distortion strains the crystal by up to 1.7%, which is averaged out in the structure that is given."]}, "run_times": {"this_property": ["Our DFT code, r²SCAN single point with density of states (8 atoms, 384 k-points, 2,816-point k-mesh for the density of states, spin-polarised): 67 s on 16 vCPUs (AMD EPYC)."]}}